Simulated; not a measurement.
{"formula": "C16H16O7", "space_group": "Fdd2", "property": "effective masses", "method": {"name": "r²SCAN+rVV10 without spin–orbit coupling or phonons, as the bare bands' conductivity masses, averaged over each edge's carriers at 300 K", "program": "The DFT code and BoltzTraP2 26.3.1"}, "notes": ["A carrier's mass is the harmonic mean over directions.", "The distance to the next band is the least at one k-point, among the states within 0.1 eV of the edge.", "A density-of-states mass gives the effective density of states at 300 K, and can lie under the conductivity mass where a band isn't parabolic.", "The remaining notes are on the crystal's structure and ground state.", "In a crystal of molecules, the gap in r²SCAN+rVV10 was typically 35 to 45% narrower than by G₀W₀ in our tests."], "structure": {"cell": {"a": 5.751, "b": 41.629, "c": 11.213}, "sites": [["C", "16b", 0.0246, 0.1917, 0.001], ["C", "16b", 0.0532, 0.1401, 0.75], ["C", "16b", 0.0497, 0.2555, 0.5554], ["C", "16b", 0.0575, 0.4382, 0.0597], ["C", "16b", 0.073, 0.3086, 0.2931], ["C", "16b", 0.0933, 0.0459, 0.1631], ["C", "16b", 0.1104, 0.0927, 0.0151], ["C", "16b", 0.1145, 0.0091, 0.1772], ["H", "16b", 0.0526, 0.0444, 0.5145], ["H", "16b", 0.0103, 0.2494, 0.3634], ["H", "16b", 0.0106, 0.3312, 0.5448], ["H", "16b", 0.0778, 0.1152, 0.7265], ["H", "16b", 0.0662, 0.3988, 0.506], ["H", "16b", 0.0756, 0.2637, 0.071], ["H", "16b", 0.0814, 0.4458, 0.6859], ["H", "16b", 0.1211, 0.2923, 0.2209], ["O", "8a", 0, 0, 0.3771], ["O", "16b", -0.0059, 0.4072, 0.0141], ["O", "16b", 0.0132, 0.4395, 0.1839], ["O", "16b", 0.0533, 0.2151, 0.0904]], "relaxed_in": "r²SCAN+rVV10", "starting_structure": "a measured one from the Crystallography Open Database"}, "values": {"electron_mass_mₑ": 3.6, "electron_masses_by_direction_mₑ": {"along c": 2.4, "along b": 3.6, "along a": 7.2}, "electron_density_of_states_mass_mₑ": 4.1, "effective_density_of_conduction_states_at_300_K_per_cm3": 2.1e+20, "conduction_bottom_at": "Γ", "distance_to_the_next_conduction_band_eV": 0.0, "hole_mass_mₑ": 14, "hole_masses_by_direction_mₑ": {"along c": 10, "along a": 10, "along b": 40}, "hole_density_of_states_mass_mₑ": 8.1, "effective_density_of_valence_states_at_300_K_per_cm3": 5.8e+20, "valence_top_at": "Γ", "distance_to_the_next_valence_band_eV": 0.0}, "ground_state": {"method": "r²SCAN+rVV10", "program": "dft", "energy_above_hull_meV_per_atom": 285, "magnetic_order": "none"}, "notes_on_the_results": {"on_the_method": {"known_error": "We have no test on crystals of molecules or on bands as narrow as its electrons' and holes', whose masses depend strongly on the functional, and whose real carriers often hop as small polarons."}}, "run_times": {"this_property": ["r²SCAN+rVV10 single point with band energies, 6 runs (78 atoms, 15 k-points): from 50 s (bands at 38 k-points) to 8.7 min (bands at 320 k-points) on 16 vCPUs, summing to 21 min.", "BoltzTraP2, band interpolation and Boltzmann transport (78 atoms, 8 bands, 307 irreducible k-points): 11 s on 4 vCPUs (AMD EPYC).", "Together these used 5.6 vCPU-hours."]}}